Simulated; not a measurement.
{"series": "Ions by the loss of Cl from MCl4(PMe3), in the gas", "what_changes": "the central atom, M", "about": "These values are gathered from the members' own records, and the series may have further members that aren't given here. A pair of members is compared in the methods that have both. The methods disagree on it if two put it in opposite orders, each by more than any stated margin, and it's otherwise too close to tell if one is within that margin. Signs are counted likewise. A percentage is null where the mean size is within the margin. Agreement between methods doesn't show that they're right.", "quantities": [{"quantity": "the threshold at 0 K of dissociative attachment, with the electron on what is lost, in eV", "methods_and_checks": ["A threshold is the least energy that an electron has to bring for the parts at rest, with no barrier or resonance calculated, and a negative one means that the step gives out energy. Single points in PySCF, in a triple-zeta basis with diffuse functions (quadruple zeta for CCSD(T)), on ωB97X-D3(BJ) structures, with a shared spin–orbit shift and, unless the value is vertical, zero-point energy. A member may never have been made. Each ion has the lowest form that any start reached. Other isomers weren't searched for, and may lie lower. Thresholds of attachment aren't checked against measurements."], "members": [{"member": "e⁻ + TiCl4(PMe3) → TiCl3(PMe3) + Cl⁻", "ωB97M-V": -0.57, "PBE0-D3(BJ)": -0.3, "r²SCAN-D4": 0.01, "B2GP-PLYP-D3(BJ)": -0.07}, {"member": "e⁻ + ZrCl4(PMe3) → ZrCl3(PMe3) + Cl⁻", "ωB97M-V": 1.05, "PBE0-D3(BJ)": 1.1, "r²SCAN-D4": 1.12, "B2GP-PLYP-D3(BJ)": 1.25}, {"member": "e⁻ + HfCl4(PMe3) → HfCl3(PMe3) + Cl⁻", "ωB97M-V": 1.5, "PBE0-D3(BJ)": 1.5, "r²SCAN-D4": 1.49, "B2GP-PLYP-D3(BJ)": 1.65}, {"member": "e⁻ + MoCl4(PMe3) → MoCl3(PMe3) + Cl⁻", "note": "The doublet of MoCl3(PMe3) lies too close to its quartet to be sure of its spin.", "ωB97M-V": -0.29, "PBE0-D3(BJ)": -0.13, "B2GP-PLYP-D3(BJ)": -0.04}, {"member": "e⁻ + SiCl4(PMe3) → SiCl3(PMe3) + Cl⁻", "ωB97M-V": 0.65, "PBE0-D3(BJ)": 0.56, "r²SCAN-D4": 0.46, "B2GP-PLYP-D3(BJ)": 0.63}, {"member": "e⁻ + GeCl4(PMe3) → GeCl3(PMe3) + Cl⁻", "ωB97M-V": -0.37, "PBE0-D3(BJ)": -0.37, "r²SCAN-D4": -0.45, "B2GP-PLYP-D3(BJ)": -0.3}, {"member": "e⁻ + SnCl4(PMe3) → SnCl3(PMe3) + Cl⁻", "ωB97M-V": -0.2, "PBE0-D3(BJ)": -0.23, "r²SCAN-D4": -0.26, "B2GP-PLYP-D3(BJ)": -0.19}]}, {"quantity": "the threshold at 0 K of dissociative ionisation, in eV", "methods_and_checks": ["A threshold is the least energy that an electron has to bring for the parts at rest, with no barrier or resonance calculated, and a negative one means that the step gives out energy. Single points in PySCF, in a triple-zeta basis with diffuse functions (quadruple zeta for CCSD(T)), on ωB97X-D3(BJ) structures, with a shared spin–orbit shift and, unless the value is vertical, zero-point energy. A member may never have been made. Each ion has the lowest form that any start reached. Other isomers weren't searched for, and may lie lower. The check that follows covers only the members that are marked as within it. On 16 measured thresholds of dissociative ionisation (of halomethanes, three hydrides and three carbonyls), ωB97M-V is off by a mean of 0.25 eV (2.1%), which passes the limit of 3% that was set beforehand, as do its trends."], "members": [{"member": "e⁻ + TiCl4(PMe3) → TiCl3(PMe3)⁺ + Cl + 2 e⁻", "ωB97M-V": 10.13, "PBE0-D3(BJ)": 10.09, "r²SCAN-D4": 10.14, "B2GP-PLYP-D3(BJ)": 10.09}, {"member": "e⁻ + ZrCl4(PMe3) → ZrCl3(PMe3)⁺ + Cl + 2 e⁻", "ωB97M-V": 10.6, "PBE0-D3(BJ)": 10.47, "r²SCAN-D4": 10.52, "B2GP-PLYP-D3(BJ)": 10.55}, {"member": "e⁻ + HfCl4(PMe3) → HfCl3(PMe3)⁺ + Cl + 2 e⁻", "ωB97M-V": 10.62, "PBE0-D3(BJ)": 10.5, "r²SCAN-D4": 10.55, "B2GP-PLYP-D3(BJ)": 10.58}, {"member": "e⁻ + MoCl4(PMe3) → MoCl3(PMe3)⁺ + Cl + 2 e⁻", "ωB97M-V": 9.95, "PBE0-D3(BJ)": 9.87, "r²SCAN-D4": 9.88, "B2GP-PLYP-D3(BJ)": 9.88}, {"member": "e⁻ + SiCl4(PMe3) → SiCl3(PMe3)⁺ + Cl + 2 e⁻", "ωB97M-V": 9.01, "PBE0-D3(BJ)": 8.95, "r²SCAN-D4": 8.97, "B2GP-PLYP-D3(BJ)": 8.88}, {"member": "e⁻ + GeCl4(PMe3) → GeCl3(PMe3)⁺ + Cl + 2 e⁻", "ωB97M-V": 8.96, "PBE0-D3(BJ)": 8.92, "r²SCAN-D4": 8.97, "B2GP-PLYP-D3(BJ)": 8.87}, {"member": "e⁻ + SnCl4(PMe3) → SnCl3(PMe3)⁺ (as loosely held pieces) + Cl + 2 e⁻", "note": "SnCl3(PMe3)⁺ has 1 stretched or broken Sn–Cl bond (4.71 Å), 1 stretched or broken Sn–P bond (5.39 Å) and 1 new Cl–P contact at a bonding distance (1.97 Å). Without the long bonds, its pieces are SnCl2 (Hirshfeld charge +0.10) and C3H9ClP (Hirshfeld charge +0.90). So this value isn't comparable with an intact ion's.", "ωB97M-V": 9.37, "PBE0-D3(BJ)": 9.39, "r²SCAN-D4": 9.48, "B2GP-PLYP-D3(BJ)": 9.34}], "agreement": {"all methods": {"on_each_member's_sign": {"agree": 7, "disagree": 0}, "on_each_pair's_order": {"agree": 19, "disagree": 0, "too_close_to_tell": 2}}, "PBE0-D3(BJ) against ωB97M-V": {"on_each_member's_sign": {"agree": 7, "disagree": 0}, "on_each_pair's_order": {"agree": 19, "disagree": 0, "too_close_to_tell": 2}, "mean_difference": -0.0643, "mean_absolute_difference_as_percent_of_the_mean_size": 0.7, "mean_absolute_difference_in_changes_between_members_as_percent_of_their_mean_size": 7.3}, "r²SCAN-D4 against ωB97M-V": {"on_each_member's_sign": {"agree": 7, "disagree": 0}, "on_each_pair's_order": {"agree": 19, "disagree": 0, "too_close_to_tell": 2}, "mean_difference": -0.0186, "mean_absolute_difference_as_percent_of_the_mean_size": 0.6, "mean_absolute_difference_in_changes_between_members_as_percent_of_their_mean_size": 9.1}, "B2GP-PLYP-D3(BJ) against ωB97M-V": {"on_each_member's_sign": {"agree": 7, "disagree": 0}, "on_each_pair's_order": {"agree": 19, "disagree": 0, "too_close_to_tell": 2}, "mean_difference": -0.0643, "mean_absolute_difference_as_percent_of_the_mean_size": 0.7, "mean_absolute_difference_in_changes_between_members_as_percent_of_their_mean_size": 4.8}}}, {"quantity": "the threshold at 0 K of dissociative attachment, with the electron on what remains, in eV", "methods_and_checks": ["A threshold is the least energy that an electron has to bring for the parts at rest, with no barrier or resonance calculated, and a negative one means that the step gives out energy. Single points in PySCF, in a triple-zeta basis with diffuse functions (quadruple zeta for CCSD(T)), on ωB97X-D3(BJ) structures, with a shared spin–orbit shift and, unless the value is vertical, zero-point energy. A member may never have been made. Each ion has the lowest form that any start reached. Other isomers weren't searched for, and may lie lower. Thresholds of attachment aren't checked against measurements."], "members": [{"member": "e⁻ + TiCl4(PMe3) → TiCl3(PMe3)⁻ + Cl", "note": "ωB97M-V lies 0.36 eV outside the other functionals' range for this value, so the main value is unsure. In smaller compounds of transition metals where it did so, CCSD(T) usually lay towards the others.", "ωB97M-V": 1.36, "PBE0-D3(BJ)": 1.72, "r²SCAN-D4": 2.15, "B2GP-PLYP-D3(BJ)": 2.02}, {"member": "e⁻ + ZrCl4(PMe3) → ZrCl3(PMe3)⁻ + Cl", "ωB97M-V": 3.63, "PBE0-D3(BJ)": 3.57, "r²SCAN-D4": 3.63, "B2GP-PLYP-D3(BJ)": 3.82}, {"member": "e⁻ + HfCl4(PMe3) → HfCl3(PMe3)⁻ + Cl", "note": "The methods disagree on the spin of HfCl3(PMe3)⁻: the triplet is lower in PBE0-D3(BJ) and r²SCAN-D4, by up to 0.17 eV. The relaxed HfCl3(PMe3)⁻ is taken as the singlet in every method.", "ωB97M-V": 4.4, "PBE0-D3(BJ)": 4.43, "r²SCAN-D4": 4.51, "B2GP-PLYP-D3(BJ)": 4.45}, {"member": "e⁻ + MoCl4(PMe3) → MoCl3(PMe3)⁻ + Cl", "ωB97M-V": 1.04, "PBE0-D3(BJ)": 1.28, "r²SCAN-D4": 1.5, "B2GP-PLYP-D3(BJ)": 1.38}, {"member": "e⁻ + SiCl4(PMe3) → SiCl3(PMe3)⁻ (as loosely held pieces) + Cl", "note": "SiCl3(PMe3)⁻ has 1 stretched or broken Si–P bond (5.61 Å). Without the long bond, its pieces are SiCl3 (Hirshfeld charge -0.86) and C3H9P (Hirshfeld charge -0.14). So this value isn't comparable with an intact ion's.", "ωB97M-V": 1.54, "PBE0-D3(BJ)": 1.77, "r²SCAN-D4": 1.77, "B2GP-PLYP-D3(BJ)": 1.68}, {"member": "e⁻ + GeCl4(PMe3) → GeCl3(PMe3)⁻ (as loosely held pieces) + Cl", "note": "GeCl3(PMe3)⁻ has 1 stretched or broken Ge–P bond (5.62 Å). Without the long bond, its pieces are GeCl3 (Hirshfeld charge -0.85) and C3H9P (Hirshfeld charge -0.15). So this value isn't comparable with an intact ion's.", "ωB97M-V": -0.08, "PBE0-D3(BJ)": 0.17, "r²SCAN-D4": 0.13, "B2GP-PLYP-D3(BJ)": 0.11}, {"member": "e⁻ + SnCl4(PMe3) → SnCl3(PMe3)⁻ (as loosely held pieces) + Cl", "note": "SnCl3(PMe3)⁻ has 1 stretched or broken Sn–P bond (5.68 Å). Without the long bond, its pieces are SnCl3 (Hirshfeld charge -0.85) and C3H9P (Hirshfeld charge -0.15). So this value isn't comparable with an intact ion's.", "ωB97M-V": 0.0, "PBE0-D3(BJ)": 0.17, "r²SCAN-D4": 0.15}]}]}